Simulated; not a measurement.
{"material": "rutile TiO₂ with 2 Mg for Ti and 4 Ta for Ti in 12 formula units, in the lowest arrangement found, stress-free", "wanted": "its energy against competing phases", "series": ["rutile TiO₂ with 2 Mg for Ti and 4 M for Ti in 12 formula units, in the lowest arrangement found, stress-free: M changes", "rutile TiO₂ with 2 Mg for Ti in 12 formula units, made neutral, in the lowest arrangement found, stress-free: what makes it neutral changes", "rutile TiO₂ with n times 1 Mg for Ti and 2 Ta for Ti, in the lowest arrangement found, stress-free: the share changes", "rutile TiO₂ with 2 M for Ti and 4 Ta for Ti in 12 formula units, in the lowest arrangement found, stress-free: M changes"], "method": "Plane-wave PAW DFT in VASP 6.6.1 (a patched build, r10), at 0 K and without spin, in a neutral periodic cell, Ti₆Mg₂Ta₄O₂₄. It has a cutoff of 600 eV, mostly the GW potentials, a correction for Pulay stress, and 8 k-points, moved a quarter of a step off Γ. The learned potential PET-MAD relaxed all 606 distinct arrangements of the added and missing atoms. It then searched for distortions from 222 shaken starts, and PBEsol relaxed its lowest 6 minima and went on from the lowest. The arrangements had two searches, of which the second and longer favoured symmetric ones, and replaced the first only if PBEsol put it 3 meV per formula unit lower. As the cell repeats, its added Mg and Ta atoms form an endless network of sites under 4.7 Å apart. Each functional relaxed the atoms and the lattice itself, and went on downhill wherever a vibration at Γ was unstable, alone or with a strain, whose stiffness was taken from the learned potential. So only distortions with this cell's period were tried. Each other phase has its own search and relaxations, in a cell and on a k-mesh of its own. The α-PbO₂-type cell had no test of its vibrations in DFT. HSE06's energies are for the r²SCAN+rVV10 structures, as PBEsol's on a fine k-mesh plus the hybrid's change from it on a coarse one.", "definitions": "A formula unit is that of the undoped host, TiO₂, with its share of any added or missing atoms. Energies have no zero-point or thermal part, and no surfaces. A cell's framework is the bonds of the cations on Ti's sites, up to 1.3 times each one's mean length. The cell counts as its phase while it keeps most of the ideal framework's bonds, gains few others, and keeps roughly its shape, so it may be tilted, distorted, or rebuilt around a dopant. Coordinations are Hoppe's effective ones.", "known_errors": ["Against measurements, where the first method is judged by marks that were set beforehand.", "The enthalpy from undoped rutile to anatase, brookite and α-PbO₂-type TiO₂, in r²SCAN+rVV10, PBEsol, the LDA and HSE06: 3 changes are off by 169%, 287%, 240% and 305% of their mean size (mark 50%); the sign is right in 0, 0, 0 and 0 of 3 (mark 100%). That misses.", "Every method here puts undoped anatase, brookite and α-PbO₂-type TiO₂ below rutile, though all three are measured to lie above it.", "In four cases, finer k-meshes moved these energies by up to 1.5 meV per formula unit (6% of that difference), and HSE06's by up to 4 meV (1% of that one).", "A doped cell is one arrangement, and not an average over them. So the arrangement, and the cell's shape, can decide the sign of a change, and of a trend with the share.", "The learned potential slightly favours polar forms. Of the first 135 cells that were searched again from another seed, two ended lower, by 1 and 4 meV per formula unit. "], "the anatase phase's energy over the rutile one's, in meV per formula unit": {"r²SCAN+rVV10": 19.4, "PBEsol": -38.6, "LDA": -8.7, "HSE06": -69.6, "methods_agree_on_the_sign": "no"}, "the α-PbO₂-type phase's energy over the rutile one's, in meV per formula unit": {"r²SCAN+rVV10": -19.2, "PBEsol": -15.9, "LDA": -22.4, "HSE06": -3.1, "methods_agree_on_the_sign": "yes"}, "changes": {"from": "rutile TiO₂, stress-free", "the anatase phase's energy over the rutile one's, in meV per formula unit": {"r²SCAN+rVV10": 23.7, "PBEsol": 24.2, "LDA": 25.9, "HSE06": 21.7, "methods_agree_on_the_sign": "yes"}, "the α-PbO₂-type phase's energy over the rutile one's, in meV per formula unit": {"r²SCAN+rVV10": 7.4, "PBEsol": 6.5, "LDA": 6.1, "HSE06": 3.1, "methods_agree_on_the_sign": "yes"}}, "each_phase_in_r²SCAN+rVV10": {"rutile": {"space_group": "Cmmm", "a_b_c_A": [4.64, 4.64, 3.02], "volume_per_formula_unit_A3": 32.51, "mean_bond_A_and_coordination": {"Ti": [1.953, 5.8], "Mg": [2.069, 6.0], "Ta": [1.974, 5.8]}, "framework's_bonds": {"ideal": 72, "lost": 0, "new": 0}, "largest_shift_from_an_ideal_site_A": 0.1, "HSE06_gap_eV": 3.78}, "anatase": {"space_group": "P-1", "a_b_c_A": [3.821, 3.823, 9.779], "volume_per_formula_unit_A3": 35.71, "mean_bond_A_and_coordination": {"Ti": [1.952, 5.9], "Ta": [1.97, 5.9], "Mg": [2.043, 5.9]}, "framework's_bonds": {"ideal": 72, "lost": 0, "new": 0}, "largest_shift_from_an_ideal_site_A": 0.12, "HSE06_gap_eV": 4.2}, "α-PbO₂-type": {"space_group": "P1", "a_b_c_A": [4.608, 5.585, 4.968], "volume_per_formula_unit_A3": 31.97, "mean_bond_A_and_coordination": {"Ta": [1.967, 5.6], "Ti": [1.94, 5.4], "Mg": [2.061, 5.9]}, "framework's_bonds": {"ideal": 72, "lost": 0, "new": 0}, "largest_shift_from_an_ideal_site_A": 0.12, "HSE06_gap_eV": 4.48}}, "run_times": ["a search with the learned potential PET-MAD, 3 runs (36 atoms): 162 to 400 s each on 16 vCPUs (AMD EPYC, Intel Xeon).", "a search with the learned potential PET-MAD, 3 runs (36 atoms): 384 to 687 s each on 32 vCPUs (AMD EPYC).", "PBEsol relaxation in VASP, 21 runs (36 atoms): 156 to 712 s each on 32 vCPUs (AMD EPYC, Intel Xeon).", "PBEsol forces on displaced atoms in VASP, 14 runs (36 atoms): 802 to 1,787 s each on 32 vCPUs (AMD EPYC, Intel Xeon).", "r²SCAN+rVV10 relaxation in VASP, 4 runs (36 atoms): 965 to 1,464 s each on 32 vCPUs (AMD EPYC).", "PBEsol permittivity and Born charges by perturbation theory in VASP, 3 runs (36 atoms): 943 to 5,998 s each on 32 vCPUs (AMD EPYC).", "r²SCAN+rVV10 forces on displaced atoms in VASP, 12 runs (36 atoms): 718 to 1,407 s each on 32 vCPUs (AMD EPYC, Intel Xeon).", "r²SCAN+rVV10 relaxation under constant forces in VASP (36 atoms): 1,322 s on 32 vCPUs (AMD EPYC).", "r²SCAN+rVV10 levels on a fine mesh in VASP (36 atoms): 560 s on 32 vCPUs (Intel Xeon).", "PBEsol relaxation under constant forces in VASP (36 atoms): 299 s on 32 vCPUs (Intel Xeon).", "PBEsol levels on a fine mesh in VASP, 4 runs (36 atoms): 288 to 598 s each on 32 vCPUs (AMD EPYC, Intel Xeon).", "LDA relaxation in VASP, 3 runs (36 atoms): 453 to 954 s each on 32 vCPUs (AMD EPYC).", "LDA forces on displaced atoms in VASP, 8 runs (36 atoms): 229 to 1,569 s each on 32 vCPUs (AMD EPYC, Intel Xeon).", "perturbation theory in VASP, with no result: 2,729 s on 32 vCPUs (AMD EPYC).", "LDA levels on a fine mesh in VASP (36 atoms): 422 s on 32 vCPUs (AMD EPYC).", "HSE06 single point in VASP, 3 runs (36 atoms): 2,409 to 5,822 s each on 32 vCPUs (AMD EPYC, Intel Xeon).", "dielectric-dependent hybrid single point in VASP (36 atoms): 1,420 s on 32 vCPUs (Intel Xeon)."]}